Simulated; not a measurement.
{"formula": "InSiTe3", "space_group": "C2/m", "property": "point defect", "of": {"defect": "Te vacancy", "site": ["Te", "4i", 0.2461, 0, 0.2591]}, "method": {"name": "r²SCAN+rVV10 supercell at one k-point, searched from several starting structures in PBEsol, corrected for its size, and set against HSE06's band edges", "program": "VASP 6.6.1, with our DFT code for the band edges and the permittivity, and pydefect 0.10.1 for the correction", "known_error": "Seven anion vacancies' levels were 0.6 eV from measured ones on average; formation energies were 0.5 eV off for Schottky and Frenkel pairs, nearly all in halides, and a like calculation of neutral oxygen vacancies was 0.8 eV off."}, "notes": ["Charges from +2 to −2 were calculated, in a supercell of 50 atoms whose images lie 11.9 Å apart. There, at one mean-value k-point, away from Γ, VASP relaxed 16 defect structures with PBEsol, and then, with r²SCAN+rVV10, the best at each charge that the defect held. A relaxation stops, often at its first step in the second functional, once it is predicted to gain under 4 meV more in the first or 8 meV in the second, and that gain is counted. One that runs out of steps may have up to 50 meV left. The size correction (after Kumagai and Oba) uses a static permittivity of 8 to 20 by axis. Of two sites it is on the one that is lowest at a charge of 0, by 0.00 eV in PBEsol. Its other charges were started only there, and on another site its levels may differ.", "The remaining notes are on the crystal's structure and ground state.", "Without spin–orbit coupling, a narrow gap in r²SCAN+rVV10 of a compound of Sb, Te, Hg or Tl can be too wide as well as too narrow.", "With spin–orbit coupling a gap in r²SCAN+rVV10 is usually too narrow, so it needn't be nearer the real one than the gap without."], "caution": "Some of these results are doubtful; see the notes after them.", "values": {"host_band_gap_eV": 1.1, "stable_charges": [2, 1, 0], "transition_levels": [{"charges": "+2/+1", "above_valence_band_eV": 0.3, "below_conduction_band_eV": 0.8}, {"charges": "+1/0", "above_valence_band_eV": 0.31, "below_conduction_band_eV": 0.79}], "formation_energy_with_fermi_level_at_valence_band_top_eV": {"+2": 0.79, "+1": 1.09, "0": 1.4, "-2": 4.16}, "formation_energy_with_fermi_level_in_mid_gap_eV": 1.4, "growth_for_these_energies": {"favours_the_defect": "most", "chemical_potentials_from_elements_at_0_K_eV": {"Te": -0.28}, "in_equilibrium_with": ["elemental Si", "solid In₂Te₃ from our own calculations"]}, "opposite_growth": {"chemical_potentials_from_elements_at_0_K_eV": {"Te": 0.0}, "in_equilibrium_with": ["elemental Te"], "adds_to_formation_energy_eV": 0.28}, "unpaired_electrons": {"+2": 0, "+1": 1, "0": 0}, "capture_of_a_carrier": {"charge_before": 1, "captures": "electron", "zero_phonon_line_eV": 0.79, "relaxation_energy_eV": 0.4, "mean_phonon_energy_meV": 19, "huang_rhys_factor": 20.9, "classical_barrier_to_nonradiative_capture_eV": 0.09, "emission_peak_if_radiative_eV": 0.39, "emission_width_at_300_K_eV": 0.35}}, "structure": {"cell": {"a": 7.067, "b": 12.245, "c": 7.675, "beta": 107.58}, "sites": [["In", "4g", 0, 0.1669, 0], ["Si", "4i", 0.4477, 0, 0.8418], ["Te", "4i", 0.2461, 0, 0.2591], ["Te", "8j", 0.2449, 0.1696, 0.7413]], "relaxed_in": "r²SCAN+rVV10", "starting_structure": "a calculated one from the Alexandria database"}, "ground_state": {"method": "r²SCAN+rVV10", "program": "our DFT code", "energy_above_hull_meV_per_atom": 0, "magnetic_order": "none"}, "notes_on_the_results": {"notes": ["Aligned by the mean electrostatic potential, HSE06's valence-band top lies 0.20 eV below r²SCAN+rVV10's, and its conduction-band bottom 0.13 eV above r²SCAN+rVV10's, whose gap is 0.76 eV with the supercell's settings. These values leave out spin–orbit coupling, which narrows the ground state's gap by 0.14 eV. Unless it is said below, a deep level stays put while those edges move, so its depth changes by that edge's shift.", "No negative state was found to be stable in the gap (though the crossing (0/−2) lies only 0.29 eV inside the conduction band).", "At a charge of 0, its nearest Si (at first 2.51 Å away) moves about 0.45 Å inwards, and its 2 nearest In (at first 3.01 Å away) move about 0.3 Å outwards. At a charge of +1, with one unpaired electron and 41% of the atoms' spin on one Si, its nearest Si (at first 2.51 Å away) moves about 0.05 Å inwards, and its 2 nearest In (at first 3.01 Å away) move about 0.35 Å outwards. At a charge of +2, its nearest Si (at first 2.51 Å away) moves about 0.6 Å outwards, and its 2 nearest In (at first 3.01 Å away) move about 0.35 Å outwards.", "At a charge of −2 it or the atoms near it can rearrange, but the best such structure that was found misses being stable by 0.57 eV where it comes nearest: its nearest Si (at first 2.51 Å away) moves about 0.45 Å inwards, and its 2 nearest In (at first 3.01 Å away) move by up to 0.3 Å outwards and 0.2 Å inwards.", "At a charge of +1 the defect can capture an electron from the conduction-band bottom, which frees 0.79 eV. The atoms then move, by 3.9 amu^½ Å in mass-weighted distance, and give 0.40 eV to phonons, so the emission peaks at 0.39 eV. Of that relaxation, 0.04 eV is the correction for the cell's size, mostly for the ions' polarisation beyond it. The motion and its forces are only those within the cell. By the forces that set off that motion, the phonons' mean energy is 19 meV, and so the Huang–Rhys factor is 21. That makes the band 0.21 eV wide at half its height in the cold, and 0.35 eV at 300 K. The two states' parabolas cross 0.09 eV up, which is the classical barrier to capture without light. Any error in HSE06's gap passes into these energies. Stiff modes rule the phonons' mean energy, so the Huang–Rhys factor is a lower bound. In our tests in GaN, this method's emission peaks were 0.15 to 0.9 eV too low.", "The charge +1 is stable by only 0.01 eV, which is within this method's error, so it may not be stable at all."]}, "run_times": {"this_property": ["Our DFT code, r²SCAN single point, 2 runs (10 atoms): 6 s (30 k-points) and 16 s (135 k-points) on 4 vCPUs (AMD EPYC).", "Our DFT code, r²SCAN single point with band energies (10 atoms, 80 k-points, bands at 131 k-points): 10 s on 16 vCPUs (AMD EPYC).", "Our DFT code, r²SCAN single point with band energies, 2 runs (10 atoms, 80 k-points): 12 s (bands at 35 k-points) and 12 s (bands at 30 k-points) on 4 vCPUs (AMD EPYC).", "Our DFT code, HSE06 single point with band energies (10 atoms, 48 k-points, bands at 5 k-points): 2.3 min on 16 vCPUs (AMD EPYC).", "Our DFT code, r²SCAN single point with band energies (10 atoms, 4×4×4 k-mesh, bands at 4 k-points): 12 s on 4 vCPUs (AMD EPYC).", "Our DFT code, r²SCAN DFPT Γ-point phonons, permittivity and Born charges with their ground state (10 atoms, 80 k-points, 7×7×7 k-mesh for the density and further k-points of its own for the field's response): 2.3 min on 16 vCPUs (AMD EPYC).", "pydefect, finite-size charge corrections, 16 runs: 2 to 3 s each on 4 vCPUs, summing to 42 s.", "Its runs, timed or not, include those on the perfect crystal, and any on an element, but not those behind its hull of competing phases."]}}